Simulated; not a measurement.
{"formula": "Mn2Cr13S20", "space_group": "P-1", "property": "band gap", "method": {"name": "HSE06, without phonons or spin–orbit coupling", "program": "dft", "known_error": "In our tests on 44 magnetic insulators of 3d metals, HSE06 missed the measured gap, mostly an edge of absorption, by 0.7 eV on average, and was usually too wide."}, "notes": ["HSE06 can open a false gap in a magnetic chalcogenide, pnictide or intermetallic compound of V, Cr, Fe, Co or Ni that is really a metal, or make a real gap far too wide: in one of our tests three times the measured one.", "The remaining notes are on the crystal's structure and ground state.", "r²SCAN can give a metal moments that are too large, or that the real one lacks, and can choose the wrong order.", "r²SCAN's large moments on Cr made several metals' volumes over 5% too large in our tests."], "caution": "The crystal's structure or ground state is in some doubt; see the notes after the results.", "structure": {"cell": {"a": 8.398, "b": 8.286, "c": 9.141, "alpha": 76.46, "beta": 75.05, "gamma": 87.15}, "sites": [["Mn", "2i", 0.1925, 0.1925, 0.1977], ["Cr", "1a", 0, 0, 0], ["Cr", "2i", 0.0503, 0.5339, 0.8099], ["Cr", "2i", 0.1497, 0.6631, 0.3902], ["Cr", "2i", 0.2571, 0.7289, 0.0092], ["Cr", "2i", 0.3517, 0.8643, 0.5877], ["Cr", "2i", 0.3988, 0.3999, 0.4018], ["Cr", "2i", 0.4498, 0.9341, 0.2129], ["S", "2i", -0.0011, 0.2551, 0.805], ["S", "2i", 0.0944, 0.375, 0.3953], ["S", "2i", 0.1073, 0.825, 0.8055], ["S", "2i", 0.1949, 0.9386, 0.4018], ["S", "2i", 0.2027, 0.4555, 0.9998], ["S", "2i", 0.2974, 0.5725, 0.5924], ["S", "2i", 0.3046, 0.0201, 0.003], ["S", "2i", 0.3931, 0.1424, 0.5994], ["S", "2i", 0.4072, 0.6557, 0.2024], ["S", "2i", 0.501, 0.7707, 0.7913]], "relaxed_in": "r²SCAN", "starting_structure": "a calculated one from the Materials Project"}, "values": {"band_gap_eV": 1.03, "gap_type": null, "least_direct_gap_eV": null}, "ground_state": {"method": "r²SCAN", "program": "dft", "energy_above_hull_meV_per_atom": 16, "band_gap_eV": 0.0, "magnetic_order": "antiferromagnetic", "kind_of_order_is_decided_in_this_method": false}, "notes_on_the_results": {"notes": ["Whether the gap is direct is left open, since the calculated cell, of 70 atoms, is nearly 20 copies of a smaller one, whose bands it folds together.", "The structure was relaxed as a metal's, since r²SCAN leaves it no gap.", "The remaining notes are on the crystal's structure and ground state.", "The magnetic order is undecided, since the lowest states are too close to rank with confidence.", "Against the structure on which the magnetic orders were first compared, the lowest one's relaxation strains the crystal by up to 2.0% and shifts atoms by up to 0.10 Å.", "The ground state's bands, in r²SCAN, touch or overlap only slightly, and that functional can close a real gap."]}, "run_times": {"this_property": ["HSE06 single point with band energies (70 atoms, 4 k-points, bands at 3 k-points, spin-polarised): 2.2 min on 32 vCPUs (AMD EPYC)."]}}